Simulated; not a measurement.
{"material": "amorphous SiO₂/largely crystalline HfO₂ with an oxide layer of 75% Po and 25% Ga", "family": "dipole layers between amorphous silica and largely crystalline hafnia", "design": {"dopant": "Po", "codopant": "Ga", "share": 25}, "added_cations_1e14_per_cm2": {"Ga": 1.81, "Po": 5.44}, "method": "Learned potentials made this structure. NEP89 quenched the two films, and PET-MAD relaxed them, and then, with every mass set to 25 u, melted the middle of the stack at 5000 K, held it at 3200 K for 4.5 ps, cooled it to 1400 K in 9 ps and then to 100 K, and relaxed it. r²SCAN at 500 eV (PAW, Γ point, dipole correction) then relaxed it for up to 12 steps, towards 0.12 eV/Å. Atoms tagged 0 stayed where the potentials put them, and those tagged 2 moved as one body. The undoped stacks' and crystalline oxides' values were calculated beforehand in the DFT code, with the same PAW files. A threshold shift is the vacuum step of a blank, which is the same stack with a layer of HfO₂, less this stack's.", "check_against_measurements": "This method missed its check: for six elements, differences between mean shifts were 0.32 V off, where 0.25 was allowed and predicting no change gives 0.44. That supports a large change's direction, and not its size. The other quantities are unchecked. No measured shift was compared for Ga. No measured shift was compared for Po.", "limits": "There is no silicon channel, gate metal or fixed charge, and the layer was put at the interface by hand. The potentials have no explicit long-range electrostatics. PET-MAD's energies favour large dipoles more than r²SCAN's do, so it probably exaggerates differences between layers. The slab's free faces can set its gap. The melt's height is fixed by an assumed volume for each oxide, which the added thickness mostly repeats.", "note": "This is one small glass. Its step scatters from glass to glass by 0.6 to 1.2 V, depending on the layer, so only the mean of many is a prediction. A state's shares are as the DFT code divides it among the atoms, and another division would give other shares.", "zero_of_the_shifts": "The blank only adds HfO₂ to HfO₂, which should shift nothing, yet its vacuum step lies 0.26 ± 0.05 V from that of the stack with no layer, for an unknown cause. So the zero of these shifts is unsure by about that much, and those from the blank were mostly more negative than the measured ones.", "threshold_shift_of_all_cells_V": {"mean": -0.705, "standard_error": 0.066, "cells": 123, "mean_from_the_stack_with_no_layer": -0.446}, "r2SCAN": {"vacuum_step_hafnia_less_silica_eV": 0.196, "slab_gap_eV": 2.362, "highest_filled_state_shares": {"O": 0.94, "Si": 0.0, "Hf": 0.04, "Po": 0.02, "Ga": 0.0}, "lowest_empty_state_shares": {"O": 0.44, "Si": 0.04, "Hf": 0.01, "Po": 0.51, "Ga": 0.0}, "threshold_shift_V": -1.485, "largest_force_left_eV_per_angstrom": 0.327, "dopants": {"Ga": {"effective_coordination_number": 3.96, "oxygen_bond_angstrom": 1.862, "share_of_its_oxygens_on_Si": 0.12, "share_of_its_oxygens_on_Hf": 0.5}, "Po": {"effective_coordination_number": 3.94, "oxygen_bond_angstrom": 2.089, "share_of_its_oxygens_on_Si": 0.25, "share_of_its_oxygens_on_Hf": 0.55}}, "Si_O_Si_bridges": 44, "oxygens_on_one_Si": 8, "O_O_bonds": 0}, "structure_from_the_learned_potentials": {"cell_angstrom": [10.5, 10.5, 29.0], "elements": "O O O Si O Si Si Si Si O O O Si O O Si O O Si O Si O O Si O Si O Si O Si O O O O O Si O O Si O Si O O O O O O Si O O O O O O O Si O Si Si Si Si O Si O O O O O Si O O O O Hf O Hf Hf O O O O O O O O O Hf Hf O O O Hf O Hf O O O O Hf O Hf O O O Hf O Hf Hf O O O O Hf Hf Hf O Hf Hf O Hf O O O Hf Hf Hf O O O Hf O Hf O O O O O O O O Hf O O O O O O Po Ga Po O O Po O O O O O Po O O Po O O Ga O Po", "tags": "10100111100101111100001100001000111111010101001000010001111010110101010022122122122221112121112222212211211121221221111211112212122111212111122211111111111111111111111", "positions_angstrom": [[4.359, 0.487, 9.572], [8.64, 5.703, 7.363], [2.158, 9.723, 8.928], [5.654, 4.928, 6.553], [6.681, 10.021, 8.663], [5.796, 0.878, 8.92], [0.854, 4.88, 11.734], [1.689, 7.533, 11.992], [1.23, 4.58, 8.923], [6.353, 4.644, 8.0], [8.553, 8.902, 7.245], [9.996, 3.979, 11.617], [1.719, 0.686, 8.344], [8.844, 1.919, 10.314], [9.034, 4.353, 15.895], [9.224, 0.454, 10.88], [4.636, 8.279, 9.382], [0.162, 0.7, 11.489], [2.967, 1.622, 5.775], [2.766, 3.223, 5.464], [8.082, 9.222, 8.742], [2.188, 3.916, 7.833], [7.421, 7.935, 9.568], [3.27, 1.221, 10.556], [8.873, 7.211, 5.216], [7.969, 4.474, 8.21], [9.904, 9.843, 5.204], [2.728, 4.519, 6.418], [3.453, 1.508, 14.832], [0.227, 0.651, 5.745], [0.451, 7.987, 6.585], [4.494, 1.259, 5.281], [6.244, 3.704, 12.107], [9.23, 9.936, 9.61], [8.204, 4.413, 9.804], [3.006, 8.351, 9.174], [1.937, 1.615, 9.683], [3.205, 4.717, 14.992], [8.563, 2.838, 5.822], [1.612, 4.482, 13.065], [8.208, 5.837, 5.792], [6.357, 1.939, 10.027], [2.876, 1.287, 7.369], [6.733, 9.648, 14.057], [8.455, 3.114, 7.436], [5.592, 3.574, 5.688], [0.962, 8.878, 12.504], [9.53, 8.482, 6.031], [0.432, 0.506, 7.36], [6.58, 5.996, 5.745], [1.726, 0.815, 5.083], [2.433, 7.721, 10.563], [4.114, 5.325, 6.679], [0.811, 6.047, 8.372], [7.326, 1.817, 5.407], [6.696, 10.183, 12.553], [5.99, 9.129, 11.525], [5.941, 8.026, 10.319], [2.154, 5.612, 14.143], [1.43, 6.865, 7.12], [5.663, 2.35, 11.443], [1.761, 5.754, 5.968], [9.419, 3.388, 10.234], [10.463, 3.578, 9.029], [8.563, 4.352, 5.136], [2.658, 6.858, 13.145], [5.712, 1.647, 7.52], [5.76, 6.529, 10.989], [5.797, 2.002, 5.949], [8.199, 10.443, 12.0], [2.737, 7.598, 7.75], [9.898, 2.016, 5.441], [8.264, 2.99, 22.104], [9.737, 9.989, 23.488], [1.398, 6.169, 18.052], [9.739, 2.989, 23.489], [1.9, 8.239, 22.385], [6.844, 8.139, 20.226], [0.533, 4.737, 23.856], [3.013, 6.489, 22.101], [1.097, 1.144, 17.166], [5.734, 6.491, 21.907], [8.592, 1.241, 23.917], [3.341, 4.739, 23.915], [8.262, 6.492, 22.105], [4.583, 4.28, 19.472], [5.854, 10.142, 19.694], [2.775, 8.262, 18.583], [0.532, 8.24, 23.859], [4.501, 7.867, 16.155], [5.733, 9.99, 21.908], [2.853, 1.336, 18.357], [1.902, 2.658, 19.475], [7.956, 7.935, 18.55], [0.487, 2.989, 21.901], [5.781, 1.239, 23.864], [3.015, 2.99, 22.1], [8.593, 8.242, 23.917], [4.487, 2.988, 23.491], [3.73, 6.44, 18.67], [7.15, 1.241, 22.392], [3.34, 1.24, 23.914], [5.576, 0.508, 16.218], [9.452, 10.133, 15.907], [7.152, 4.74, 22.391], [1.647, 8.02, 20.256], [5.39, 6.168, 19.838], [0.286, 9.847, 19.789], [0.484, 9.988, 21.902], [6.458, 6.544, 18.162], [0.485, 6.49, 21.902], [8.594, 4.742, 23.916], [0.164, 6.44, 19.78], [7.148, 8.241, 22.394], [1.902, 4.738, 22.385], [10.011, 1.094, 19.894], [2.727, 4.548, 18.681], [6.478, 2.982, 19.38], [6.863, 4.789, 20.281], [4.484, 9.989, 23.492], [4.418, 8.765, 19.537], [0.775, 8.898, 17.921], [3.154, 3.113, 17.198], [7.521, 10.018, 15.926], [1.901, 1.24, 22.385], [9.738, 6.49, 23.488], [7.004, 1.233, 20.33], [5.782, 4.739, 23.861], [5.913, 1.131, 12.506], [4.485, 6.488, 23.491], [5.736, 2.989, 21.907], [10.427, 5.59, 16.665], [1.702, 5.001, 20.321], [3.232, 9.936, 17.207], [3.34, 8.239, 23.913], [2.19, 10.421, 19.587], [0.532, 1.24, 23.856], [0.36, 3.858, 17.75], [8.44, 2.926, 18.745], [7.473, 7.915, 16.204], [10.268, 3.098, 19.759], [3.012, 9.99, 22.101], [8.261, 9.99, 22.104], [5.78, 8.239, 23.866], [0.972, 6.185, 15.08], [7.696, 1.602, 15.408], [1.765, 9.583, 14.989], [7.112, 5.558, 12.158], [2.489, 3.003, 15.481], [5.971, 6.534, 16.081], [6.148, 3.263, 17.339], [4.824, 1.253, 19.009], [3.909, 9.903, 15.317], [9.592, 4.894, 20.239], [9.481, 8.235, 19.889], [0.713, 2.83, 15.058], [2.935, 0.219, 11.806], [0.463, 6.458, 11.763], [5.854, 2.464, 15.571], [4.06, 2.507, 11.173], [1.802, 4.656, 10.43], [1.336, 0.274, 13.112], [6.319, 6.062, 13.852], [9.335, 6.595, 17.942], [0.699, 9.99, 16.48], [7.222, 9.778, 18.058], [9.742, 2.497, 16.505]]}, "structure_after_r2SCAN": {"cell_angstrom": [10.5, 10.5, 29.0], "elements": "O O O Si O Si Si Si Si O O O Si O O Si O O Si O Si O O Si O Si O Si O Si O O O O O Si O O Si O Si O O O O O O Si O O O O O O O Si O Si Si Si Si O Si O O O O O Si O O O O Hf O Hf Hf O O O O O O O O O Hf Hf O O O Hf O Hf O O O O Hf O Hf O O O Hf O Hf Hf O O O O Hf Hf Hf O Hf Hf O Hf O O O Hf Hf Hf O O O Hf O Hf O O O O O O O O Hf O O O O O O Po Ga Po O O Po O O O O O Po O O Po O O Ga O Po", "tags": "10100111100101111100001100001000111111010101001000010001111010110101010022122122122221112121112222212211211121221221111211112212122111212111122211111111111111111111111", "positions_angstrom": [[4.39, 0.491, 9.64], [8.64, 5.703, 7.363], [2.185, 9.729, 8.902], [5.654, 4.928, 6.553], [6.681, 10.021, 8.663], [5.804, 0.884, 8.931], [0.928, 4.838, 11.746], [1.838, 7.45, 11.998], [1.238, 4.582, 8.923], [6.353, 4.644, 8.0], [8.553, 8.902, 7.245], [10.029, 3.996, 11.614], [1.719, 0.686, 8.344], [8.935, 1.895, 10.382], [9.798, 4.21, 15.724], [9.382, 0.399, 10.821], [4.656, 8.268, 9.383], [0.335, 0.5, 11.389], [2.967, 1.622, 5.775], [2.766, 3.223, 5.464], [8.082, 9.222, 8.742], [2.188, 3.916, 7.833], [7.441, 7.93, 9.566], [3.301, 1.249, 10.631], [8.873, 7.211, 5.216], [7.969, 4.474, 8.21], [9.904, 9.843, 5.204], [2.728, 4.519, 6.418], [4.348, 1.452, 14.791], [0.227, 0.651, 5.745], [0.451, 7.987, 6.585], [4.494, 1.259, 5.281], [6.39, 3.688, 12.109], [9.279, 9.948, 9.506], [8.228, 4.382, 9.796], [3.026, 8.36, 9.162], [1.993, 1.613, 9.69], [3.676, 4.502, 14.667], [8.563, 2.838, 5.822], [1.734, 4.353, 13.017], [8.208, 5.837, 5.792], [6.421, 1.956, 9.991], [2.876, 1.287, 7.369], [7.034, 9.597, 13.98], [8.455, 3.114, 7.436], [5.592, 3.574, 5.688], [1.19, 8.734, 12.687], [9.53, 8.482, 6.031], [0.432, 0.506, 7.36], [6.58, 5.996, 5.745], [1.726, 0.815, 5.083], [2.422, 7.724, 10.513], [4.114, 5.325, 6.679], [0.811, 6.047, 8.372], [7.326, 1.817, 5.407], [6.873, 10.133, 12.484], [6.051, 9.104, 11.518], [5.956, 7.996, 10.322], [2.57, 5.436, 13.948], [1.43, 6.865, 7.12], [5.771, 2.341, 11.442], [1.761, 5.754, 5.968], [9.456, 3.374, 10.24], [10.482, 3.569, 9.022], [8.563, 4.352, 5.136], [2.973, 6.652, 12.887], [5.712, 1.647, 7.52], [5.792, 6.506, 10.999], [5.797, 2.002, 5.949], [8.355, 10.314, 11.896], [2.737, 7.598, 7.75], [9.898, 2.016, 5.441], [9.201, 2.839, 21.94], [10.674, 9.838, 23.325], [2.24, 6.006, 17.871], [10.676, 2.838, 23.325], [2.837, 8.088, 22.222], [7.691, 8.053, 20.082], [1.47, 4.586, 23.692], [3.95, 6.338, 21.937], [1.634, 0.992, 17.346], [6.671, 6.34, 21.743], [9.529, 1.09, 23.753], [4.278, 4.588, 23.751], [9.199, 6.341, 21.941], [5.431, 4.12, 19.352], [6.695, 10.023, 19.579], [3.662, 8.078, 18.291], [1.47, 8.089, 23.695], [5.022, 7.857, 16.238], [6.67, 9.838, 21.744], [3.656, 1.22, 18.258], [2.744, 2.625, 19.305], [8.822, 7.856, 18.456], [1.424, 2.838, 21.737], [6.718, 1.088, 23.7], [3.952, 2.838, 21.936], [9.53, 8.091, 23.754], [5.424, 2.837, 23.327], [4.678, 6.268, 18.404], [8.088, 1.09, 22.229], [4.277, 1.089, 23.75], [6.267, 0.372, 16.177], [10.152, 9.894, 15.656], [8.089, 4.589, 22.227], [2.587, 7.903, 20.034], [6.277, 5.967, 19.72], [1.165, 9.77, 19.653], [1.421, 9.837, 21.738], [7.328, 6.441, 18.066], [1.422, 6.339, 21.738], [9.531, 4.591, 23.752], [1.067, 6.333, 19.659], [8.086, 8.09, 22.23], [2.839, 4.587, 22.222], [10.797, 0.971, 19.916], [3.581, 4.443, 18.504], [7.247, 2.813, 19.27], [7.754, 4.624, 20.088], [5.421, 9.838, 23.328], [5.247, 8.71, 19.234], [1.613, 8.755, 17.782], [3.956, 2.977, 16.976], [8.176, 9.875, 15.771], [2.838, 1.089, 22.221], [10.675, 6.339, 23.324], [7.884, 1.095, 20.143], [6.719, 4.588, 23.697], [6.12, 1.096, 12.451], [5.422, 6.337, 23.327], [6.674, 2.838, 21.743], [11.152, 5.43, 16.582], [2.659, 4.935, 20.162], [3.866, 9.948, 17.057], [4.277, 8.088, 23.749], [3.025, 10.464, 19.609], [1.47, 1.089, 23.692], [1.161, 3.676, 17.518], [9.335, 2.72, 18.46], [7.968, 7.794, 15.937], [11.181, 2.912, 19.625], [3.949, 9.839, 21.937], [9.198, 9.839, 21.94], [6.718, 8.088, 23.702], [1.578, 6.14, 14.996], [8.386, 1.428, 15.261], [2.427, 9.75, 14.848], [7.174, 5.56, 12.131], [3.123, 2.801, 15.315], [6.475, 6.475, 16.131], [6.96, 3.116, 17.246], [5.638, 1.17, 18.922], [4.553, 9.89, 15.178], [10.527, 4.732, 20.018], [10.355, 8.129, 19.772], [1.469, 2.202, 14.855], [2.962, 0.376, 11.974], [0.564, 6.412, 11.832], [6.527, 2.313, 15.52], [4.168, 2.522, 11.201], [1.838, 4.638, 10.41], [1.324, 0.192, 13.229], [6.505, 6.06, 13.862], [10.133, 6.504, 17.817], [1.375, 9.928, 16.413], [8.076, 9.67, 17.881], [10.313, 2.36, 16.488]]}, "run_times": ["melt and quench of 2 cells with the learned potential PET-MAD, 64 runs (167 atoms): 2,151 to 11,276 s each on 4 vCPUs (AMD EPYC, Intel Xeon).", "r²SCAN relaxation, 127 runs (167 atoms): 520 to 3,984 s each on 16 vCPUs (AMD EPYC, Intel Xeon).", "HSE06 single point, 4 runs (167 atoms): 663 to 1,108 s each on 16 vCPUs (AMD EPYC, Intel Xeon)."]}